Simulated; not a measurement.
{"formula": "Ce2Ti2SiO9", "space_group": "C2/m", "property": "a calculation that gave no result", "of": {"calculation": "a slab", "settings": {"faces": 3, "most_electrons": 3000, "hybrid_electrons": 1200, "states": true, "thickness": 12, "hybrid": true}, "face": "(0 1 0)"}, "method": {"name": "a slab, for the crystal as relaxed in r²SCAN+U (U = 1 eV on Ce and 1.4 eV on Ti)", "program": "dft"}, "notes": ["The remaining notes are on the crystal's structure and ground state.", "In our tests on UO₂, CeO₂ and CeF₃, the gap in r²SCAN+U was about 1 to 3 eV too narrow (against the measured gaps in Chen and Kaltsoyannis, J. Phys. Chem. C 126, 11426, 2022; Lukens et al., Chemical Science, 2023; and Itoh et al., Journal of Luminescence, 2009).", "r²SCAN+U can choose the wrong magnetic order, or give one to a crystal that really has none."], "caution": "The crystal's structure or ground state is in some doubt; see the notes after the results.", "structure": {"cell": {"a": 16.933, "b": 5.741, "c": 7.61, "beta": 111.17}, "sites": [["Ce", "4i", 0.1045, 0, 0.6929], ["Ce", "4i", 0.2102, 0, 0.3031], ["Ti", "4g", 0, 0.2422, 0], ["Ti", "4i", 0.4172, 0, 0.549], ["Si", "4i", 0.3371, 0, 0.0205], ["O", "4h", 0, 0.2759, 0.5], ["O", "4i", 0.0236, 0, 0.1796], ["O", "4i", 0.2427, 0, 0.8722], ["O", "4i", 0.3466, 0, 0.2391], ["O", "4i", 0.473, 0, 0.8137], ["O", "8j", 0.1183, 0.2576, 0.0154], ["O", "8j", 0.1614, 0.2586, 0.4816]], "relaxed_in": "r²SCAN+U (U = 1 eV on Ce and 1.4 eV on Ti)", "starting_structure": "a calculated one from the Materials Project"}, "ground_state": {"method": "r²SCAN+U", "program": "dft", "energy_above_hull_meV_per_atom": 1, "magnetic_order": "antiferromagnetic", "kind_of_order_is_decided_in_this_method": false}, "notes_on_the_results": {"notes": ["The slab of (0 1 0) gave no values. A run needed more time or memory than it was given.", "The remaining notes are on the crystal's structure and ground state.", "The magnetic order is undecided, since the lowest states are too close to rank with confidence."]}, "run_times": {"this_calculation": ["The learned potential PET-OMat, first guess at the structure, which DFT may not use (28 atoms): 11 s on 4 vCPUs (AMD EPYC).", "The learned potential PET-OMat, screening and relaxations of candidate slabs, 5 runs: from 11 s (at most 96 atoms) to 14 min (at most 96 atoms, 11 faces) on 16 vCPUs, summing to 32 min.", "r²SCAN+U relaxation in a fixed cell, with its SCF unconverged, 4 runs (112 atoms, 6 k-points, spin-polarised, cell with vacuum): 42 min to 2.1 h each on 32 vCPUs (Intel Xeon), summing to 5.0 h.", "r²SCAN+U relaxation in a fixed cell, with its SCF unconverged, 2 runs (spin-polarised): 23 min (56 atoms, 12 k-points, cell with vacuum) and 31 min (28 atoms, 100 k-points, 6 steps) on 16 vCPUs.", "r²SCAN+U relaxation in a fixed cell, out of memory, 2 runs (112 atoms, 6 k-points, spin-polarised, cell with vacuum): 2 to 3 s each on 32 vCPUs (Intel Xeon).", "r²SCAN+U relaxation in a fixed cell, 2 runs (spin-polarised): 68 min (56 atoms, 12 k-points, cell with vacuum, 10 steps) and 2.1 h (28 atoms, 100 k-points, 14 steps) on 32 vCPUs.", "r²SCAN+U single point, 2 runs (spin-polarised): 3.1 min (28 atoms, 100 k-points) and 20 min (56 atoms, 20 k-points, cell with vacuum) on 16 vCPUs (Intel Xeon).", "r²SCAN+U single point, with its SCF unconverged (56 atoms, 20 k-points, spin-polarised, cell with vacuum): 63 min on 16 vCPUs (Intel Xeon).", "r²SCAN+U single point, with its SCF unconverged (56 atoms, 20 k-points, spin-polarised, cell with vacuum): 7.8 h on 32 vCPUs (Intel Xeon).", "r²SCAN+U single point with band energies, 2 runs (28 atoms, bands at 1 k-point, spin-polarised): 51 s (30 k-points) and 88 s (60 k-points) on 16 vCPUs (AMD EPYC).", "HSE06 single point with band energies, with its SCF unconverged, 2 runs (28 atoms, 30 k-points, bands at 3 k-points, spin-polarised): 4.7 to 5.4 min each on 16 vCPUs (Intel Xeon).", "PBEsol+U single point, 2 runs (28 atoms, 9 k-points, spin-polarised): 38 s to 4.0 min each on 4 vCPUs (AMD EPYC).", "PBEsol+U search for the lowest filling of the orbitals (28 atoms, 9 k-points, spin-polarised, light settings): 1.9 min on 4 vCPUs (AMD EPYC).", "HSE06 single point with band energies (28 atoms, 30 k-points, bands at 3 k-points, spin-polarised): 16 min on 16 vCPUs (Intel Xeon).", "Together these used 568 vCPU-hours."]}}